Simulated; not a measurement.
{"material": "amorphous SiO₂/largely crystalline HfO₂ with an oxide layer of 50% Nd and 50% P", "family": "dipole layers between amorphous silica and largely crystalline hafnia", "design": {"dopant": "Nd", "codopant": "P", "share": 50}, "added_cations_1e14_per_cm2": {"Nd": 3.63, "P": 3.63}, "method": "Learned potentials made this structure. NEP89 quenched the two films, and PET-MAD relaxed them, and then, with every mass set to 25 u, melted the middle of the stack at 5000 K, held it at 3200 K for 4.5 ps, cooled it to 1400 K in 9 ps and then to 100 K, and relaxed it. r²SCAN in our DFT code at 500 eV (PAW, Γ point, dipole correction) then relaxed it for up to 12 steps, towards 0.12 eV/Å. Atoms tagged 0 stayed where the potentials put them, and those tagged 2 moved as one body. The undoped stacks' and crystalline oxides' values were calculated beforehand in our DFT code, with the same PAW files. A threshold shift is the vacuum step of a blank, which is the same stack with a layer of HfO₂, less this stack's. The learned potential is poor for open 4f shells, so it melted La in place of Nd, and only the DFT relaxation tells the two apart. There Nd is trivalent, with its 4f electrons held in the core, so their levels are left out of the gap. In trials with P alone, no chain of bonds joined the silica to the hafnia in 3 of 16 cells. The shift of such a cell is that of two separate faces with the oxide between them, and not of a bonded gate stack.", "check_against_measurements": "This method missed its check: for six elements, differences between mean shifts were 0.32 V off, where 0.25 was allowed and predicting no change gives 0.44. That supports a large change's direction, and not its size. The other quantities are unchecked. No measured shift was compared for Nd. No measured shift was compared for P.", "limits": "There is no silicon channel, gate metal or fixed charge, and the layer was put at the interface by hand. The potentials have no explicit long-range electrostatics. PET-MAD's energies favour large dipoles more than r²SCAN's do, so it probably exaggerates differences between layers. The slab's free faces can set its gap. The melt's height is fixed by an assumed volume for each oxide, which the added thickness mostly repeats.", "note": "This is one small glass. Its step scatters from glass to glass by 0.6 to 1.2 V, depending on the layer, so only the mean of many is a prediction. A state's shares are as our DFT code divides it among the atoms, and another division would give other shares.", "caution": "Some of these results are doubtful; see the notes after them.", "zero_of_the_shifts": "The blank only adds HfO₂ to HfO₂, which should shift nothing, yet its vacuum step lies 0.26 ± 0.05 V from that of the stack with no layer, for an unknown cause. So the zero of these shifts is unsure by about that much, and those from the blank were mostly more negative than the measured ones.", "threshold_shift_of_all_cells_V": {"mean": -0.519, "standard_error": 0.081, "cells": 128, "mean_from_the_stack_with_no_layer": -0.254}, "r2SCAN": {"vacuum_step_hafnia_less_silica_eV": -1.313, "slab_gap_eV": 4.512, "highest_filled_state_shares": {"O": 0.94, "Si": 0.0, "Hf": 0.06, "P": 0.0, "Nd": 0.0}, "lowest_empty_state_shares": {"O": 0.4, "Si": 0.0, "Hf": 0.58, "P": 0.0, "Nd": 0.02}, "threshold_shift_V": -0.109, "largest_force_left_eV_per_angstrom": 0.069, "dopants": {"Nd": {"effective_coordination_number": 5.14, "oxygen_bond_angstrom": 2.387, "share_of_its_oxygens_on_Si": 0.43, "share_of_its_oxygens_on_Hf": 0.33}, "P": {"effective_coordination_number": 3.9, "oxygen_bond_angstrom": 1.538, "share_of_its_oxygens_on_Si": 0.2, "share_of_its_oxygens_on_Hf": 0.33}}, "Si_O_Si_bridges": 43, "oxygens_on_one_Si": 10, "O_O_bonds": 0}, "structure_from_the_learned_potentials": {"cell_angstrom": [10.5, 10.5, 30.0], "elements": "O O Si O O O O O O Si Si O Si Si Si O O O Si O O O Si O O O Si Si O O Si O O O Si O Si O O Si O O O O O Si O Si O Si Si O O Si Si Si O O O O O Si O O O O Si Si O O O O Hf Hf O Hf O O Hf O Hf O O Hf Hf O Hf O Hf O O O O O O Hf O O O O O Hf O Hf O O Hf Hf O O Hf O O O O O O O O O Hf O O O O Hf O O Hf Hf Hf O O Hf O Hf Hf O O O O O Hf O O O O O O O O P O P O O Nd P O O Nd P Nd O O O Nd O", "tags": "100001000111110101000100000111101001000111011101100111001001000100101010111212121111222121222211111122111121212122212122121122121111222222221122111111111111111111111111", "positions_angstrom": [[5.445, 4.34, 10.282], [2.27, 1.735, 8.475], [4.449, 5.534, 6.278], [8.019, 7.15, 5.285], [8.524, 3.012, 6.51], [10.231, 5.288, 10.643], [5.318, 6.712, 5.537], [0.569, 9.319, 8.725], [6.514, 10.289, 7.775], [2.852, 0.803, 9.716], [3.109, 2.595, 14.738], [5.59, 8.655, 9.6], [0.924, 4.444, 11.411], [1.164, 1.626, 12.32], [6.81, 8.898, 8.593], [1.859, 5.343, 12.354], [5.598, 1.404, 5.912], [8.316, 9.039, 9.234], [6.651, 0.181, 6.177], [6.735, 7.722, 7.483], [9.37, 0.597, 7.929], [6.353, 10.102, 14.328], [8.494, 4.187, 7.622], [1.124, 5.967, 8.401], [9.398, 8.479, 6.976], [2.342, 7.92, 7.254], [1.857, 1.486, 6.888], [0.311, 4.703, 9.186], [0.501, 3.093, 12.183], [3.721, 9.586, 14.071], [3.143, 5.303, 13.349], [7.057, 4.287, 8.323], [3.728, 8.583, 11.693], [2.818, 5.676, 6.184], [5.484, 4.293, 8.667], [4.428, 4.669, 12.586], [4.62, 2.615, 6.41], [8.17, 0.663, 5.74], [8.886, 5.684, 7.206], [5.203, 8.293, 11.1], [2.367, 1.779, 13.442], [5.508, 6.74, 11.292], [1.88, 10.378, 6.656], [6.204, 9.332, 11.916], [1.554, 3.936, 9.963], [7.708, 5.986, 13.618], [4.791, 5.529, 7.873], [3.046, 8.384, 13.226], [8.639, 9.656, 13.174], [1.972, 9.331, 7.889], [1.638, 6.504, 6.934], [7.859, 1.51, 12.628], [4.173, 1.177, 10.531], [5.631, 5.183, 11.643], [9.27, 1.555, 6.606], [6.573, 7.714, 5.863], [9.269, 5.973, 13.81], [0.367, 1.914, 6.329], [4.869, 4.063, 5.678], [8.258, 3.16, 15.794], [4.868, 2.918, 8.012], [9.285, 6.987, 6.324], [3.149, 9.836, 8.881], [7.009, 5.022, 12.503], [9.59, 3.572, 8.65], [6.321, 9.27, 5.391], [7.04, 9.112, 13.31], [9.541, 9.507, 8.232], [1.675, 0.894, 10.97], [3.066, 2.214, 6.09], [2.86, 4.208, 14.521], [0.346, 6.641, 5.932], [4.896, 4.049, 20.669], [8.322, 4.1, 20.592], [10.197, 0.373, 20.951], [3.136, 0.568, 23.178], [6.561, 0.304, 21.024], [8.385, 9.66, 22.699], [4.769, 9.371, 20.424], [6.634, 7.255, 24.712], [9.966, 1.585, 19.139], [10.381, 0.795, 12.985], [10.053, 5.52, 21.088], [6.605, 1.354, 19.267], [10.135, 5.816, 23.189], [3.131, 4.442, 24.662], [8.388, 3.151, 24.285], [6.859, 5.826, 15.083], [4.886, 8.403, 24.283], [10.272, 8.295, 20.727], [1.386, 6.932, 22.896], [4.884, 1.687, 22.892], [4.886, 6.934, 22.894], [3.133, 9.692, 24.646], [5.208, 5.271, 19.138], [8.383, 9.385, 20.595], [3.141, 3.176, 20.216], [2.739, 9.18, 17.251], [8.198, 2.793, 18.888], [8.338, 0.24, 19.141], [10.134, 7.254, 24.712], [3.135, 5.815, 23.189], [1.131, 2.807, 18.801], [1.264, 4.108, 20.552], [3.141, 0.164, 21.034], [10.041, 2.996, 20.709], [6.634, 5.818, 23.186], [3.023, 3.05, 18.04], [10.139, 2.002, 24.705], [8.156, 7.892, 15.864], [8.385, 8.406, 24.284], [5.211, 10.436, 18.784], [8.39, 4.41, 22.706], [1.389, 1.686, 22.887], [1.381, 9.658, 22.698], [4.906, 7.758, 19.049], [6.638, 9.698, 24.655], [6.578, 8.325, 20.864], [4.891, 9.659, 22.7], [10.14, 4.444, 24.663], [1.433, 9.604, 20.619], [3.135, 1.998, 24.712], [6.716, 5.524, 21.113], [3.189, 4.911, 17.678], [4.881, 4.408, 22.706], [4.885, 3.151, 24.287], [8.422, 5.43, 19.087], [6.636, 4.445, 24.657], [3.33, 6.416, 19.165], [6.681, 6.82, 19.499], [10.049, 6.787, 19.422], [3.303, 5.59, 21.012], [8.384, 6.935, 22.895], [10.137, 0.567, 23.179], [6.635, 2.005, 24.708], [1.386, 8.402, 24.283], [6.635, 0.569, 23.18], [3.138, 7.252, 24.715], [10.135, 9.696, 24.654], [8.387, 1.686, 22.892], [0.727, 7.847, 18.013], [6.54, 2.92, 20.722], [1.388, 3.151, 24.285], [1.386, 4.407, 22.704], [4.643, 2.106, 14.604], [7.112, 1.23, 16.842], [2.671, 2.176, 16.238], [5.602, 7.948, 15.856], [8.363, 7.96, 19.115], [8.835, 0.855, 14.917], [3.449, 6.839, 13.764], [6.862, 7.149, 16.052], [2.793, 8.218, 20.188], [1.227, 9.217, 17.452], [7.261, 7.536, 13.296], [5.087, 2.664, 18.363], [6.605, 4.051, 17.165], [8.448, 1.715, 16.227], [0.913, 10.273, 18.628], [9.673, 1.486, 17.083], [10.208, 8.02, 14.488], [8.874, 0.731, 13.358], [4.948, 0.924, 12.643], [6.768, 6.413, 17.392], [1.456, 8.423, 13.188], [0.48, 9.503, 16.17], [4.763, 10.091, 16.203], [1.306, 5.664, 19.299]]}, "structure_after_r2SCAN": {"cell_angstrom": [10.5, 10.5, 30.0], "elements": "O O Si O O O O O O Si Si O Si Si Si O O O Si O O O Si O O O Si Si O O Si O O O Si O Si O O Si O O O O O Si O Si O Si Si O O Si Si Si O O O O O Si O O O O Si Si O O O O Hf Hf O Hf O O Hf O Hf O O Hf Hf O Hf O Hf O O O O O O Hf O O O O O Hf O Hf O O Hf Hf O O Hf O O O O O O O O O Hf O O O O Hf O O Hf Hf Hf O O Hf O Hf Hf O O O O O Hf O O O O O O O O P O P O O Nd P O O Nd P Nd O O O Nd O", "tags": "100001000111110101000100000111101001000111011101100111001001000100101010111212121111222121222211111122111121212122212122121122121111222222221122111111111111111111111111", "positions_angstrom": [[5.387, 4.222, 10.264], [2.27, 1.735, 8.475], [4.449, 5.534, 6.278], [8.019, 7.15, 5.285], [8.524, 3.012, 6.51], [10.286, 5.248, 10.66], [5.318, 6.712, 5.537], [0.569, 9.319, 8.725], [6.514, 10.289, 7.775], [2.885, 0.791, 9.701], [3.271, 2.42, 14.548], [5.555, 8.624, 9.545], [0.989, 4.376, 11.391], [1.227, 1.538, 12.235], [6.81, 8.898, 8.593], [2.008, 5.246, 12.267], [5.598, 1.404, 5.912], [8.313, 9.041, 9.235], [6.651, 0.181, 6.177], [6.735, 7.722, 7.483], [9.37, 0.597, 7.929], [6.544, 9.724, 14.275], [8.494, 4.187, 7.622], [1.124, 5.967, 8.401], [9.398, 8.479, 6.976], [2.342, 7.92, 7.254], [1.857, 1.486, 6.888], [0.327, 4.686, 9.185], [0.59, 3.022, 12.169], [3.875, 9.419, 13.983], [3.226, 5.191, 13.342], [7.057, 4.287, 8.323], [3.786, 8.339, 11.65], [2.818, 5.676, 6.184], [5.484, 4.293, 8.667], [4.596, 4.694, 12.647], [4.62, 2.615, 6.41], [8.17, 0.663, 5.74], [8.886, 5.684, 7.206], [5.244, 8.116, 11.02], [2.466, 1.598, 13.307], [5.701, 6.603, 11.152], [1.88, 10.378, 6.656], [6.281, 9.101, 11.845], [1.569, 3.89, 9.913], [7.944, 5.676, 13.413], [4.791, 5.529, 7.873], [3.094, 8.238, 13.188], [8.757, 9.416, 12.87], [1.972, 9.331, 7.889], [1.638, 6.504, 6.934], [7.884, 1.286, 12.635], [4.189, 1.109, 10.563], [5.737, 5.06, 11.589], [9.27, 1.555, 6.606], [6.573, 7.714, 5.863], [9.511, 5.666, 13.578], [0.367, 1.914, 6.329], [4.869, 4.063, 5.678], [8.535, 2.603, 15.71], [4.868, 2.918, 8.012], [9.285, 6.987, 6.324], [3.149, 9.836, 8.881], [7.19, 4.798, 12.274], [9.59, 3.572, 8.65], [6.321, 9.27, 5.391], [7.192, 8.822, 13.162], [9.541, 9.507, 8.232], [1.665, 0.831, 10.863], [3.066, 2.214, 6.09], [2.905, 4.022, 14.43], [0.346, 6.641, 5.932], [5.131, 3.432, 20.472], [8.551, 3.462, 20.413], [10.42, -0.298, 20.78], [3.354, -0.108, 22.99], [6.769, -0.334, 20.828], [8.604, 8.984, 22.511], [4.995, 8.758, 20.244], [6.853, 6.579, 24.524], [10.221, 0.936, 18.98], [10.434, 0.674, 12.82], [10.217, 4.873, 20.89], [6.835, 0.737, 19.078], [10.354, 5.14, 23.001], [3.35, 3.766, 24.475], [8.607, 2.475, 24.097], [7.128, 5.411, 14.863], [5.105, 7.727, 24.095], [10.51, 7.623, 20.56], [1.605, 6.256, 22.709], [5.103, 1.011, 22.704], [5.104, 6.258, 22.706], [3.352, 9.016, 24.458], [5.424, 4.688, 18.96], [8.621, 8.745, 20.406], [3.396, 2.52, 20.046], [2.978, 8.771, 17.011], [8.441, 2.175, 18.709], [8.567, -0.388, 18.972], [10.352, 6.578, 24.524], [3.354, 5.139, 23.001], [1.396, 2.134, 18.636], [1.518, 3.412, 20.373], [3.352, -0.465, 20.848], [10.27, 2.34, 20.537], [6.853, 5.142, 22.998], [3.293, 2.462, 17.855], [10.358, 1.326, 24.518], [8.369, 7.431, 15.795], [8.604, 7.73, 24.096], [5.418, 9.85, 18.579], [8.609, 3.734, 22.518], [1.608, 1.01, 22.699], [1.6, 8.982, 22.511], [5.11, 7.167, 18.861], [6.856, 9.022, 24.467], [6.804, 7.7, 20.674], [5.109, 8.983, 22.512], [10.359, 3.768, 24.475], [1.671, 8.927, 20.444], [3.354, 1.322, 24.524], [6.944, 4.888, 20.922], [3.369, 4.32, 17.546], [5.1, 3.732, 22.518], [5.103, 2.475, 24.099], [8.594, 4.767, 18.852], [6.854, 3.769, 24.469], [3.524, 5.814, 19.0], [6.884, 6.215, 19.315], [10.294, 6.131, 19.261], [3.518, 4.929, 20.827], [8.603, 6.259, 22.707], [10.356, -0.109, 22.991], [6.854, 1.329, 24.52], [1.604, 7.726, 24.096], [6.854, -0.107, 22.992], [3.356, 6.576, 24.527], [10.353, 9.02, 24.466], [8.605, 1.01, 22.704], [1.274, 7.209, 18.039], [6.771, 2.289, 20.536], [1.607, 2.475, 24.097], [1.604, 3.731, 22.516], [4.82, 2.082, 14.287], [7.339, 0.664, 16.714], [2.916, 1.806, 16.002], [5.822, 7.448, 15.716], [8.615, 7.309, 18.951], [9.02, 0.325, 14.774], [3.43, 6.726, 13.827], [7.09, 6.652, 15.898], [3.085, 7.574, 20.141], [1.504, 8.589, 17.327], [7.537, 7.268, 13.173], [5.367, 2.122, 18.164], [7.016, 3.521, 17.154], [8.679, 1.146, 16.112], [1.13, 9.653, 18.472], [9.911, 0.844, 16.93], [10.211, 7.778, 14.218], [8.962, 0.466, 13.208], [5.029, 0.633, 12.609], [6.962, 5.855, 17.2], [1.518, 8.367, 13.091], [0.599, 8.686, 16.129], [5.038, 9.526, 16.107], [1.512, 4.983, 19.17]]}, "notes_on_the_results": {"known_limit": "Where our DFT code holds a lanthanide's 4f shell in the core, it uses pslibrary's PAW files with an added f projector. That projector was set by agreement with VASP, so a repeat in VASP isn't wholly independent. "}, "run_times": ["melt and quench of 2 cells with the learned potential PET-MAD, 64 runs (168 atoms): 2,090 to 5,038 s each on 4 vCPUs (AMD EPYC, Intel Xeon).", "r²SCAN relaxation in our DFT code, 128 runs (168 atoms): 156 to 801 s each on 16 vCPUs (AMD EPYC, Intel Xeon).", "HSE06 single point in our DFT code, 4 runs (168 atoms): 459 to 855 s each on 16 vCPUs (AMD EPYC, Intel Xeon)."]}